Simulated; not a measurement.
{"formula": "YCo3", "space_group": "R-3m", "property": "magnetic ground state among collinear orders", "method": {"name": "r²SCAN", "program": "dft", "known_error": "On metals of V to Ni other than oxides and halides in our tests, it told rightly whether a magnet has a net moment or is an antiferromagnet in 82 of 96, made strong magnets' net moments 14% too large on average, and gave moments to 13 of 22 that have no magnetic order. Its competing phases and elements may have used one too. Put on one zero, their energies agreed within 0.13 meV per atom in nine of ten, but about one magnetic run in fifty ended in another state."}, "notes": ["The moments are spins alone, and a site's is that within a sphere whose radius is about 0.4 of its atom's shortest bond.", "A label such as Y1 counts that element's sites, in the structure's order.", "Moments that are too large can reverse the polarisation's sign, as they do in iron.", "r²SCAN puts the magnetic metals Cr, Fe and Co too low in energy beside many of their compounds, so one that has been made can seem unstable, most of all where that element is among its competing phases.", "In our tests r²SCAN made most magnetic metals' net moments too large, a few by over half. A weak moment can be several times too large, and even a large one may not be real."], "caution": "Some of these results are doubtful; see the notes after them.", "structure": {"cell": {"a": 5.036, "c": 24.078}, "sites": [["Y", "3a", 0, 0, 0], ["Y", "6c", 0, 0, 0.142], ["Co", "3b", 0, 0, 0.5], ["Co", "6c", 0, 0, 0.3276], ["Co", "18h", 0.1737, 0.8263, 0.2531]], "relaxed_in": "r²SCAN", "starting_structure": "a measured one from the Crystallography Open Database"}, "values": {"magnetic_order": "ferromagnetic", "kind_of_order_is_decided_in_this_method": true, "net_moment_μB_per_formula_unit": 4.03, "magnetisation_T": 0.8, "site_moments_μB": {"Y1": -0.27, "Y2": -0.32, "Co1": 1.56, "Co2": 1.87, "Co3": 1.68}, "spin_polarisation_at_fermi_level_percent": -51, "list_of_orders": [{"order": "parallel spins", "energy_meV_per_magnetic_atom": 0}, {"order": "spins opposed in none of the Co2–Co3 pairs at 2.35 Å, all at 2.49 Å and none of the Co1–Co3 pairs at 2.51 Å", "energy_meV_per_magnetic_atom": 70}, {"order": "spins opposed in half of the Co2–Co3 pairs at 2.35 Å, half at 2.49 Å and half of the Co1–Co3 pairs at 2.51 Å", "energy_meV_per_magnetic_atom": 105}, {"order": "spins opposed in all of the Co2–Co3 pairs at 2.35 Å, all at 2.49 Å and none of the Co1–Co3 pairs at 2.51 Å", "energy_meV_per_magnetic_atom": 206}]}, "measured": ["The measured net moment is 1.8 μB per formula unit, by vibrating-sample magnetometry, on a powder (quoted by Cui et al., Physical Review B, 2007).", "A measured moment includes the orbital part, which a calculation without spin–orbit coupling leaves out.", "Measured: saturation moment per atom 0.38 μB (crystalline, average Co moment).", "Measured: saturation moment per atom 0.3125 μB (polycrystal, 4.2 K, magnetisation isotherms to 10 T)."], "ground_state": {"method": "r²SCAN", "program": "dft", "energy_above_hull_meV_per_atom": 42}, "notes_on_the_results": {"notes": ["By their coarse meshes of k-points, the list's energies can be several meV off.", "The polarisation is averaged over about 0.1 eV, and is negative since it favours the minority spin.", "The opposed moments on Y are too small to count in the order's name, and over 0.5 μB they would make it ferrimagnetic.", "This is the lowest state found from 16 collinear starts. The list's distances and energies, per Co, are from rougher runs with fewer k-points, on the structure relaxed from parallel spins. With the two compared states relaxed and with the full k-points, the best other state lies 62 meV per Co higher. The list leaves out further states, from +110 up."]}}